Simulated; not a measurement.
{"formula": "Mg14NiAlO16", "space_group": "P4/mmm", "property": "relaxed structure and formation energy", "method": {"name": "r²SCAN+U (U = 2.4 eV on Ni)", "program": "dft", "known_error": "On oxides and halides with a U in our tests, it missed measured formation enthalpies by 0.03 eV per atom and volumes by 1% on average. Its competing phases and elements may have used any of our builds. Put on one zero, their energies agreed within 0.13 meV per atom in nine of ten, but about one magnetic run in fifty ended in another state."}, "notes": ["A learned potential took the relaxation's first steps, and DFT finished it. No distortion of lower symmetry was looked for, except any that an order of spins or orbitals brings, so the crystal may be unstable against one.", "The hull is built from a list of measured and predicted phases of these elements, in the same method. Most of those were relaxed by a learned potential and then loosely by DFT, which in a few left the potential's cell as it was.", "The energies of the metals with a U, and of O₂, F₂ and Cl₂, each have a shift that is fitted to measured formation enthalpies.", "A label such as Mg1 counts that element's sites, in the structure's order.", "The formation energy is relative to hcp Mg, Ni's fitted energy, fcc Al and O₂'s fitted energy.", "Our list of phases has no other structure of this formula, so none was compared.", "The relaxed crystal is itself among the listed phases, one from the Materials Project.", "In our tests on oxides, the gap in r²SCAN with a U missed measured ones by 0.5 eV on average, and was about as often too wide as too narrow.", "r²SCAN+U can choose the wrong magnetic order, or give one to a crystal that really has none."], "caution": "Some of these results are doubtful; see the notes after them.", "values": {"formation_energy_eV_per_atom": -2.886, "energy_above_hull_meV_per_atom": 90, "band_gap_eV": 0.96, "density_g_per_cm3": 3.81, "volume_Å3_per_atom": 9.28, "magnetic_order": "antiferromagnetic", "kind_of_order_is_decided_in_this_method": true, "net_moment_μB_per_formula_unit": 0.0, "dimensions_of_bonding": 3, "is_polar": false, "nearest_neighbours_Å": {"Al–O": 1.93, "Mg–O": 1.95, "Ni–O": 2.08}, "neighbours": {"Mg1, Mg2, Mg3 and Mg4": "6 O at 1.95 to 2.29 Å [MgO₆ octahedron, uneven bonds, angles 78 to 101°]", "Ni": "6 O (2 at 2.08 and 4 at 2.27 Å) [NiO₆ octahedron]", "Al": "6 O (4 at 1.93 and 2 at 2.08 Å) [AlO₆ octahedron]", "O1": "4 Mg at 2.07 Å and 2 Ni at 2.08 Å", "O2": "2 Al at 2.08 Å and 4 Mg at 2.13 Å", "O3 and O4": "6 Mg at 2.08 to 2.15 Å", "O5": "5 Mg (1 at 1.95, 2 at 2.07 and 2 at 2.09 Å) and 1 Ni at 2.27 Å", "O6": "1 Al at 1.93 Å and 5 Mg (2 at 2.09, 2 at 2.17 and 1 at 2.29 Å)"}, "shortest_distances_of_other_pairs_Å": {"Mg–Ni": 2.92, "Mg–Mg": 2.93, "Mg–Al": 2.98}, "lowest_mixture_of_other_formulas": [{"formula": "MgO", "space_group": "Fm-3m", "share_of_atoms": 0.75, "formation_energy_eV_per_atom": -3.047, "structure_is_from": "the Materials Project"}, {"formula": "Mg3NiO4", "space_group": "Pm-3m", "share_of_atoms": 0.125, "formation_energy_eV_per_atom": -2.607, "structure_is_from": "the Materials Project"}, {"formula": "MgAl2O4", "space_group": "Fd-3m", "share_of_atoms": 0.109, "formation_energy_eV_per_atom": -3.339, "structure_is_from": "the Materials Project"}, {"formula": "Ni", "share_of_atoms": 0.016}], "energy_above_that_mixture_meV_per_atom": 90}, "structure": {"cell": {"a": 8.443, "c": 4.168}, "sites": [["Mg", "2e", 0, 0.5, 0.5], ["Mg", "4k", 0.2445, 0.2445, 0.5], ["Mg", "4l", 0.2455, 0, 0], ["Mg", "4n", 0.2479, 0.5, 0], ["Ni", "1b", 0, 0, 0.5], ["Al", "1d", 0.5, 0.5, 0.5], ["O", "1a", 0, 0, 0], ["O", "1c", 0.5, 0.5, 0], ["O", "2f", 0, 0.5, 0], ["O", "4j", 0.2509, 0.2509, 0], ["O", "4m", 0.269, 0, 0.5], ["O", "4o", 0.2716, 0.5, 0.5]], "relaxed_in": "r²SCAN+U (U = 2.4 eV on Ni)", "before_relaxation": {"source": "a calculated one from the Materials Project", "space_group": "P4/mmm", "cell": {"a": 8.535, "c": 4.223}, "sites": [["Mg", "2e", 0, 0.5, 0.5], ["Mg", "4k", 0.2443, 0.2443, 0.5], ["Mg", "4l", 0.2448, 0, 0], ["Mg", "4n", 0.2481, 0.5, 0], ["Ni", "1b", 0, 0, 0.5], ["Al", "1d", 0.5, 0.5, 0.5], ["O", "1a", 0, 0, 0], ["O", "1c", 0.5, 0.5, 0], ["O", "2f", 0, 0.5, 0], ["O", "4j", 0.2508, 0.2508, 0], ["O", "4m", 0.2683, 0, 0.5], ["O", "4o", 0.2719, 0.5, 0.5]]}}, "notes_on_the_results": {"notes": ["Through its 6 O, each Mg shares edges with 10 to 12 Mg, 0 to 2 Ni and 0 to 2 Al, and corners with 2 to 6 Mg (Mg–O–Mg 168 to 180°), 0 to 2 Ni and 0 to 2 Al. Through its 6 O, Ni shares edges with 12 Mg, and corners with 4 Mg and 2 Ni (Ni–O–Ni 180°). Through its 6 O, Al shares edges with 12 Mg, and corners with 4 Mg and 2 Al (Al–O–Al 180°).", "The lowest calculated mixture of competing phases rests on the fitted energy of Ni, with which that metal's compounds are usually off by 0.1 eV for each of its atoms, and seldom by over 0.3. Alloys and other metal-rich compounds of Ni are left out in r²SCAN+U, and one of them might lower the mixture.", "Occupations of the d shells' natural orbitals, out of 1 for each spin, with U = 2.4 eV on Ni: Ni, majority 0.99 × 4, 0.98 and minority 0.99, 0.98 × 2, 0.97, 0.08.", "The electrons with a U may settle in several states, and this is the lowest that a search found in this cell.", "Whether the band gap is direct is left open, since the calculated cell, of 64 atoms, is nearly 32 copies of a smaller one, whose bands it folds together."]}, "run_times": {"relaxation_and_ground_state": ["The learned potential PET-OMat, first guess at the structure, which DFT may not use (32 atoms): 10 s on 4 vCPUs (AMD EPYC).", "r²SCAN+U single point, 6 runs (32 atoms): from 19 s (72 k-points, light settings) to 59 s (64 k-points, spin-polarised, light settings) on 4 vCPUs (Intel Xeon), summing to 4.1 min.", "r²SCAN+U single point, 13 runs (spin-polarised): from 5 s (32 atoms, 72 k-points, light settings) to 87 s (64 atoms, 90 k-points) on 16 vCPUs, summing to 5.2 min.", "r²SCAN+U search for the lowest filling of the orbitals, 3 runs (spin-polarised, light settings): from 60 s to 76 s (both of those: 32 atoms, 8 k-points) on 4 vCPUs (Intel Xeon), summing to 3.5 min.", "r²SCAN+U relaxation (32 atoms, 72 k-points, spin-polarised, 5 steps): 42 s on 16 vCPUs (Intel Xeon).", "r²SCAN+U single point with band energies, 2 runs (64 atoms, 90 k-points, spin-polarised): 1.8 min (bands at 15 k-points) and 3.8 min (bands at 63 k-points) on 16 vCPUs (Intel Xeon).", "Together these used 3.6 vCPU-hours."]}}